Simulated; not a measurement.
{"series": "The resistivity of foreign atoms on the Y site of Al2Y", "what_changes": "the foreign element", "about": "These values are gathered from the members' own records, and the series may have further members that aren't given here. A pair of members is compared in the methods that have both. The methods disagree on it if two put it in opposite orders, each by more than any stated margin, and it's otherwise too close to tell if one is within that margin. Signs are counted likewise. A percentage is null where the mean size is within the margin. Agreement between methods doesn't show that they're right.", "quantities": [{"quantity": "the added resistivity in the dilute limit, in µΩ·cm per at.%, as a mean over directions", "methods_and_checks": ["The cold residual resistivity of a lone relaxed defect, by plane-wave PAW DFT, with no spin–orbit coupling. This method passed its lab check on elemental metals. The main method differed from the measured residual resistivities of 67 solutes and vacancies, in 12 elemental metals, by 30% on average, where our limit for passing is 35%. The 6 vacancies were off by a factor of 1.6 on average (5 too high), and the 12 solutes in cobalt by a factor of 1.6 on average (11 too low). The worst was a magnetic solute, too low by a factor of 4.9 in r²SCAN, but within a quarter in three other functionals. The main method differed from 6 less certain values, among them Ru's only two, by a factor of 2.3 on average. We found no measurement for Rh, Ir or a compound."], "members": [{"member": "N beside a vacancy on the Y site", "r²SCAN": 61.8, "PBEsol": 63.2, "RPBE": 60.6, "LAK": 62.5}, {"member": "O bound to a vacancy on the Y site", "r²SCAN": 54.3, "PBEsol": 54.3, "RPBE": 52.6, "LAK": 55.7}, {"member": "Cl", "r²SCAN": 45.8, "PBEsol": 42.9, "RPBE": 42.9, "LAK": 48.9}], "agreement": {"margin": 0.1, "all methods": {"on_each_member's_sign": {"agree": 3, "disagree": 0}, "on_each_pair's_order": {"agree": 3, "disagree": 0}}, "PBEsol against r²SCAN": {"on_each_member's_sign": {"agree": 3, "disagree": 0}, "on_each_pair's_order": {"agree": 3, "disagree": 0}, "mean_difference": -0.5, "mean_absolute_difference_as_percent_of_the_mean_size": 2.7, "mean_absolute_difference_in_changes_between_members_as_percent_of_their_mean_size": 26.9}, "RPBE against r²SCAN": {"on_each_member's_sign": {"agree": 3, "disagree": 0}, "on_each_pair's_order": {"agree": 3, "disagree": 0}, "mean_difference": -1.93, "mean_absolute_difference_as_percent_of_the_mean_size": 3.6, "mean_absolute_difference_in_changes_between_members_as_percent_of_their_mean_size": 10.6}, "LAK against r²SCAN": {"on_each_member's_sign": {"agree": 3, "disagree": 0}, "on_each_pair's_order": {"agree": 3, "disagree": 0}, "mean_difference": 1.73, "mean_absolute_difference_as_percent_of_the_mean_size": 3.2, "mean_absolute_difference_in_changes_between_members_as_percent_of_their_mean_size": 15.0}}}]}